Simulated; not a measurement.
{"molecule": "La(SH)", "what": "How (sulfanyl)lanthanum ionises, takes up an electron and breaks into ions, in the gas", "formula": "HLaS", "ligands": {"SH": "sulfanyl"}, "about": "Each species is calculated as one molecule in vacuum, in its lowest form found. Molecules are chosen to fill series, and some have never been made.", "series": ["The ions of M(SH), in the gas", "The ions of LaX, in the gas", "The ions of La(SH)ₙ, in the gas", "Ions by the loss of SH from M(SH), in the gas", "Ions by the loss of X from LaX, in the gas", "Ions by the loss of SH from La(SH)ₙ, in the gas"], "method": {"program": "PySCF 2.15.1, with density fitting. Our own code converges most of its orbitals, by direct minimisation, moves the atoms, and does some of its sums in a faster order.", "structures": "Relaxed in ωB97X-D3(BJ) and def2-TZVP (def2-SVP on C and H past 12 atoms), with core potentials beyond Kr, and with diffuse s and p functions for an anion. Differences of its forces gave the harmonic vibrations. Hirshfeld's charges and spins rest on spherical, spin-restricted Hartree–Fock atoms in their ground configurations, with fractional fillings.", "search": "A neutral's shapes, conformers and spins were searched with the learned potential OrbMol-v2, and then with DFT. Each ion was relaxed in its likely spins, first in def2-SVP, from the neutral's structure, from forms that the potential proposed and, with up to 8 atoms, from stretched and bent ones. It's the lowest form that any start reached, even if its bonds changed. Other isomers weren't searched for, and may lie lower.", "energies": "Differences of single points on those structures, with all electrons and scalar relativity (X2C), in x2c-TZVPPall with diffuse s, p and d functions (on H, x2c-TZVPall with a diffuse s). Each electronic state is the lowest found in ωB97X-D3(BJ), and the other methods start from it. Open shells are unrestricted, and so is a singlet where that was found to lower it. The main method is ωB97M-V, whose VV10 term is added after convergence, and B2GP-PLYP is a double hybrid. Each species has the spin that is lowest in ωB97M-V, unless all three other functionals put another lower. PBE0, and r²SCAN more so, tend to spread a hole or an extra electron too widely, which makes such ions too stable. An anion counts only if it holds its electron, in ωB97M-V and at its own structure, since the energy of one that doesn't depends on the basis.", "CCSD(T)": "On BHandHLYP's determinant of the same state, in x2c-QZVPPall with diffuse s to f functions (on H, x2c-TZVPPall with diffuse s and p). The empty orbitals are cut to the natural ones with fillings over about 10⁻⁴, and MP2 adds the rest. The valence is correlated, with the outer core of groups 1 to 12 and the filled d shell of groups 13 and 14. It isn't extrapolated to a complete basis.", "shared_terms": "Every method's value includes the same spin–orbit shift, from two-component X2C with Boettger's screening, in a split-valence basis, with 30% exact and 70% non-collinear Slater exchange, whose spin part is scaled where a transition metal's spin would otherwise change. In tests that scaling itself lowered a state by up to 0.14 eV (2% of an ionisation energy), and which states had it isn't recorded. The shift can also miss much of a degenerate level's lowering, which matters most in small radicals of heavy metals. Adiabatic values and thresholds are for 0 K, with the same unscaled zero-point energies. Vertical ones have none. An affinity is positive where the anion lies below the neutral.", "neutrals_whose_search_was_refined_in_PBE0-D3(BJ)_in_dft": ["SH"]}, "checks_against_measurements": ["On 24 measured vertical ionisation energies of transition metals' compounds (d⁰ and d¹⁰ halides and oxides, metallocenes and two carbonyls), ωB97M-V is off by a mean of 0.22 eV (2.3%), which passes the limit of 5% that was set beforehand, as do its trends. It had no case like this one, so this counts as unchecked.", "On 23 measured adiabatic ionisation energies of transition metals' compounds (small oxides, carbonyls, Cp compounds and three monofluorides), ωB97M-V is off by a mean of 0.22 eV (2.9%), which passes the limit of 5% that was set beforehand, as do its trends. It had no case like this one, so this counts as unchecked.", "On 36 measured adiabatic electron affinities of transition metals' compounds (mostly oxides and carbonyls, with only two halides), ωB97M-V is off by a mean of 0.20 eV (9.8%), which passes the limit of 12% that was set beforehand, as do its trends. It had no case like this one, so this counts as unchecked.", "On 14 measured vertical detachment energies (two thirds of them of metal halides' closed-shell anions), ωB97M-V is off by a mean of 0.13 eV (2.7%), but that is too few to judge. It gave no value for 1 more. Its mean signed error is -2.0%, and its largest is 0.22 eV. Its differences between related molecules are 17% off, and 5 of the 5 that are clearly not zero have the right sign. The other methods' mean errors are PBE0-D3(BJ) 11.1% on 14, r²SCAN-D4 15.0% on 14, B2GP-PLYP-D3(BJ) 5.4% on 14, CCSD(T) 1.2% on 14.", "On 16 measured thresholds of dissociative ionisation (of halomethanes, three hydrides and three carbonyls), ωB97M-V is off by a mean of 0.25 eV (2.1%), which passes the limit of 3% that was set beforehand, as do its trends. It had no case like this one, so this counts as unchecked.", "Vertical affinities and the other thresholds have no check of their own."], "check_of_the_search": "120 of these molecules, of up to 25 atoms, were drawn at random and calculated again from other starts, with twice the search. Of 63 main-group ones, 59 kept their ionisation energies and adiabatic affinity within 0.05 eV (about 0.5% of an ionisation energy), and in 1 a value changed by over 0.2 eV or only one search found the ion. Of 57 with a transition metal, 54 kept their ionisation energies and adiabatic affinity within 0.05 eV (about 0.5% of an ionisation energy), and in none a value changed by over 0.2 eV or only one search found the ion.", "check_in_a_second_code": "Psi4 1.11 repeated ωB97M-V's single points for 56 small molecules drawn at random, from its own first guess and with no search for the electronic state. Of 99 adiabatic ionisation energies and affinities, 88 agree within 0.02 eV (about 0.2% of an ionisation energy, or 1% of an affinity), and 9 differ by over 0.1 eV. In 8 of those Psi4's total energies are the higher, as they would be if it stopped in a higher state. The median difference is 0.3 meV. ", "doubts": ["One determinant may give only part of the spin–orbit lowering of the free La, so thresholds that produce it may be too high.", "One determinant may give only part of the spin–orbit lowering of the free La⁺, so thresholds that produce it may be too high.", "One determinant may give only part of the spin–orbit lowering of the free La⁻, so thresholds that produce it may be too high.", "Some of these results are doubtful; see the notes after them."], "ionisation": {"vertical_ionisation_energy": {"eV": {"ωB97M-V": 5.57, "PBE0-D3(BJ)": 5.59, "r²SCAN-D4": 5.6, "B2GP-PLYP-D3(BJ)": 5.63, "CCSD(T)": 5.7}, "agreement": "They agree on its sign, and span 0.13 eV (2% of ωB97M-V's).", "of_which_eV": {"spin–orbit": 0.02}}, "adiabatic_ionisation_energy": {"eV": {"ωB97M-V": 5.61, "PBE0-D3(BJ)": 5.63, "r²SCAN-D4": 5.64, "B2GP-PLYP-D3(BJ)": 5.67, "CCSD(T)": 5.74}, "agreement": "They agree on its sign, and span 0.13 eV (2% of ωB97M-V's).", "of_which_eV": {"zero-point": 0.01, "spin–orbit": 0.04}}, "the_ion's_relaxation_from_the_neutral's_structure_in_ωB97M-V_eV": 0.01, "the_orbital_that_is_emptied_in_ωB97M-V": {"percent_on": {"La 6s": 75, "La 5d": 20, "beyond the free atoms' filled and partly filled shells": 5}, "rms_radius_Å": 2.3, "note": "One of the two states is a broken-symmetry singlet, which can make this orbital too local.", "without_that_electron_it_is_a": "doublet"}}, "attachment": {"vertical_electron_affinity": {"eV": {"ωB97M-V": 0.75, "PBE0-D3(BJ)": 0.83, "r²SCAN-D4": 0.8, "B2GP-PLYP-D3(BJ)": 0.73, "CCSD(T)": 0.93}, "agreement": "They agree on its sign, and span 0.20 eV (27% of ωB97M-V's).", "of_which_eV": {"spin–orbit": 0.04}}, "adiabatic_electron_affinity": {"eV": {"ωB97M-V": 0.79, "PBE0-D3(BJ)": 0.85, "r²SCAN-D4": 0.82, "B2GP-PLYP-D3(BJ)": 0.77, "CCSD(T)": 0.97}, "agreement": "They agree on its sign, and span 0.20 eV (25% of ωB97M-V's).", "of_which_eV": {"zero-point": -0.01, "spin–orbit": 0.04}}, "anion's_vertical_detachment_energy": {"eV": {"ωB97M-V": 0.86, "PBE0-D3(BJ)": 0.92, "r²SCAN-D4": 0.87, "B2GP-PLYP-D3(BJ)": 0.84, "CCSD(T)": 1.04}, "agreement": "They agree on its sign, and span 0.20 eV (23% of ωB97M-V's).", "of_which_eV": {"spin–orbit": 0.05}}, "the_ion's_relaxation_from_the_neutral's_structure_in_ωB97M-V_eV": -0.05, "the_extra_electron's_orbital_in_the_relaxed_anion_in_ωB97M-V": {"percent_on": {"La 5d": 79, "La 6s": 12, "beyond the free atoms' filled and partly filled shells": 9}, "rms_radius_Å": 2.1, "note": "One of the two states is a broken-symmetry singlet, which can make this orbital too local.", "without_that_electron_it_is_a": "singlet"}}, "breaking": {"a_threshold_is": "The least energy that an electron has to bring, for two parts at rest in their lowest forms. An ion can appear later than that, since no barrier or rate of breaking is calculated, and attachment happens only at the molecule's resonances, which aren't calculated either. A negative threshold means that the step gives out energy. To break a bond into neutrals or an ion pair, an electron usually has to excite the molecule first, which can take several eV more than the energy given. Only the breaks that are listed were calculated, and another, such as one within a ligand or the loss of H2 or HX, may need less.", "breaks": [{"parts": [{"species": "La", "name": "lanthanum atom", "spins": {"La": "doublet", "La⁺": "triplet", "La⁻": "triplet"}, "in_ωB97M-V_eV": {"adiabatic ionisation energy": 5.5, "adiabatic electron affinity": 0.22}}, {"species": "SH", "name": "sulfanyl radical", "spins": {"SH": "doublet", "SH⁺": "triplet", "SH⁻": "singlet"}, "in_ωB97M-V_eV": {"adiabatic ionisation energy": 10.39, "adiabatic electron affinity": 2.27}}], "thresholds": [{"bond dissociation energy at 0 K": "La(SH) → La + SH", "eV": {"ωB97M-V": 3.8, "PBE0-D3(BJ)": 3.81, "r²SCAN-D4": 3.78, "B2GP-PLYP-D3(BJ)": 3.91, "CCSD(T)": 3.74}, "agreement": "They agree on its sign, and span 0.17 eV (4% of ωB97M-V's).", "of_which_eV": {"zero-point": -0.03, "spin–orbit": -0.12}}, {"dissociative ionisation": "e⁻ + La(SH) → La⁺ + SH + 2 e⁻", "eV": {"ωB97M-V": 9.29, "PBE0-D3(BJ)": 9.31, "r²SCAN-D4": 9.31, "B2GP-PLYP-D3(BJ)": 9.5, "CCSD(T)": 9.41}, "agreement": "They agree on its sign, and span 0.21 eV (2% of ωB97M-V's).", "of_which_eV": {"zero-point": -0.03, "spin–orbit": -0.04}, "dissociation_energy_of_La(SH)⁺_into_these_in_ωB97M-V_eV": 3.68}, {"dissociative ionisation": "e⁻ + La(SH) → La + SH⁺ + 2 e⁻", "eV": {"ωB97M-V": 14.18, "PBE0-D3(BJ)": 14.17, "r²SCAN-D4": 14.15, "B2GP-PLYP-D3(BJ)": 14.2, "CCSD(T)": 14.08}, "agreement": "They agree on its sign, and span 0.12 eV (1% of ωB97M-V's).", "of_which_eV": {"zero-point": -0.04, "spin–orbit": -0.09}, "dissociation_energy_of_La(SH)⁺_into_these_in_ωB97M-V_eV": 8.57}, {"dissociative attachment": "e⁻ + La(SH) → La⁻ + SH", "eV": {"ωB97M-V": 3.58, "PBE0-D3(BJ)": 3.4, "r²SCAN-D4": 3.36, "B2GP-PLYP-D3(BJ)": 3.62, "CCSD(T)": 3.34}, "agreement": "They agree on its sign, and span 0.28 eV (8% of ωB97M-V's).", "of_which_eV": {"zero-point": -0.03, "spin–orbit": -0.01}, "dissociation_energy_of_La(SH)⁻_into_these_in_ωB97M-V_eV": 4.37}, {"dissociative attachment": "e⁻ + La(SH) → La + SH⁻", "eV": {"ωB97M-V": 1.53, "PBE0-D3(BJ)": 1.62, "r²SCAN-D4": 1.57, "B2GP-PLYP-D3(BJ)": 1.73, "CCSD(T)": 1.49}, "agreement": "They agree on its sign, and span 0.24 eV (16% of ωB97M-V's).", "of_which_eV": {"zero-point": -0.03, "spin–orbit": -0.09}, "dissociation_energy_of_La(SH)⁻_into_these_in_ωB97M-V_eV": 2.32}, {"ion pair": "e⁻ + La(SH) → La⁺ + SH⁻ + e⁻", "eV": {"ωB97M-V": 7.03, "PBE0-D3(BJ)": 7.12, "r²SCAN-D4": 7.1, "B2GP-PLYP-D3(BJ)": 7.32, "CCSD(T)": 7.16}, "agreement": "They agree on its sign, and span 0.29 eV (4% of ωB97M-V's).", "of_which_eV": {"zero-point": -0.03, "spin–orbit": -0.01}}]}], "notes": ["In ωB97M-V the lowest dissociative ionisation here is e⁻ + La(SH) → La⁺ + SH + 2 e⁻, at 9.29 eV. It's the lowest in the other methods too.", "In ωB97M-V the lowest dissociative attachment here is e⁻ + La(SH) → La + SH⁻, at 1.53 eV. It's the lowest in the other methods too."]}, "structures": [{"species": "La(SH)", "spin": "singlet", "⟨S²⟩_in_ωB97M-V": 0.26, "spins_relaxed": ["singlet", "triplet"], "electronic_energies_of_other_low_spins_over_this_one_eV": {"triplet": {"ωB97M-V": 0.22, "PBE0-D3(BJ)": 0.03, "r²SCAN-D4": 0.01, "B2GP-PLYP-D3(BJ)": 0.13}}, "starts_relaxed": {"by the learned potential": 18, "by DFT": 10}, "in_ωB97X-D3(BJ)": {"parts": [{"part": "La", "count": 1, "Hirshfeld_charge_e": 0.27, "Hirshfeld_spin": 0.01}, {"part": "SH", "count": 1, "distances_Å": {"La–S": 2.616}, "Hirshfeld_charge_e": -0.27, "Hirshfeld_spin": -0.01}], "zero_point_energy_eV": 0.198, "harmonic_wavenumbers_cm⁻¹": "173 374 2654", "atoms_Å": "La 0.000 0.000 0.000; S -1.474 1.431 -1.620; H -0.375 2.019 -2.142"}}, {"species": "La(SH)⁺", "spin": "doublet", "⟨S²⟩_in_ωB97M-V": 0.75, "starts_relaxed": {"by the learned potential": 14, "by DFT": 5}, "in_ωB97X-D3(BJ)": {"parts": [{"part": "La", "count": 1, "Hirshfeld_charge_e": 1.15, "Hirshfeld_spin": 0.98}, {"part": "SH", "count": 1, "distances_Å": {"La–S": 2.578}, "Hirshfeld_charge_e": -0.15, "Hirshfeld_spin": 0.02}], "zero_point_energy_eV": 0.212, "harmonic_wavenumbers_cm⁻¹": "349 377 2700", "atoms_Å": "La 0.000 0.000 0.000; S -1.453 1.381 -1.621; H -0.496 2.097 -2.243"}}, {"species": "La(SH)⁻", "spin": "doublet", "⟨S²⟩_in_ωB97M-V": 0.76, "spins_relaxed": ["doublet", "quartet"], "starts_relaxed": {"by the learned potential": 28, "by DFT": 10}, "in_ωB97X-D3(BJ)": {"parts": [{"part": "La", "count": 1, "Hirshfeld_charge_e": -0.57, "Hirshfeld_spin": 0.97}, {"part": "SH", "count": 1, "distances_Å": {"La–S": 2.726}, "Hirshfeld_charge_e": -0.42, "Hirshfeld_spin": 0.03}], "zero_point_energy_eV": 0.205, "harmonic_wavenumbers_cm⁻¹": "270 379 2660", "atoms_Å": "La 0.000 0.000 0.000; S -0.401 1.525 2.223; H 0.266 0.662 3.018"}}], "notes_on_the_results": {"doubts": ["In ωB97M-V, La(SH) is a mixture of spins (⟨S²⟩ is 0.26, against 0.00 for a pure singlet), and no energy is corrected for that.", "In the reference determinant of B2GP-PLYP-D3(BJ), La(SH)⁻ is a mixture of spins (⟨S²⟩ is 1.12, against 0.75 for a pure doublet), which makes B2GP-PLYP-D3(BJ) less sure.", "In the reference determinant of CCSD(T), La is a mixture of spins (⟨S²⟩ is 1.19, against 0.75 for a pure doublet), which makes CCSD(T) and B2GP-PLYP-D3(BJ) less sure.", "The lowest state of La(SH)⁺ at the neutral's structure differs from the neutral's by more than one electron's orbital, so a spectrum's first strong band may be another's.", "In the reference determinant of B2GP-PLYP-D3(BJ), La(SH)⁻ at the neutral's structure is a mixture of spins (⟨S²⟩ is 1.11, against 0.75 for a pure doublet), which makes B2GP-PLYP-D3(BJ) less sure.", "In ωB97M-V, La(SH) at the anion's structure is a mixture of spins (⟨S²⟩ is 0.35, against 0.00 for a pure singlet), and no energy is corrected for that."]}, "run_times": ["search over shapes, conformers and spins, with the learned potential OrbMol-v2 (3 atoms): 13 s on 4 vCPUs (AMD EPYC).", "ωB97X-D3(BJ) relaxations of a neutral species, with its vibrations, and its single points in four functionals and with spin–orbit coupling, and its ions at that structure, its Hartree–Fock orbitals and its dipole in small fields, in PySCF, 3 runs (1 to 3 atoms): 40 to 662 s each on 4 vCPUs (AMD EPYC).", "CCSD(T) in a quadruple-zeta basis, in PySCF, 9 runs (1 to 3 atoms): 8 to 396 s each on 4 vCPUs (AMD EPYC).", "search over the ions' shapes, conformers and spins, with the learned potential OrbMol-v2 (3 atoms): 18 s on 4 vCPUs (AMD EPYC).", "ωB97X-D3(BJ) relaxations of a cation, with its vibrations, and its single points in four functionals and with spin–orbit coupling, in PySCF, 3 runs (1 to 3 atoms): 25 to 144 s each on 4 vCPUs (AMD EPYC, Intel Xeon).", "ωB97X-D3(BJ) relaxations of an anion, with its vibrations, and its single points in four functionals and with spin–orbit coupling, in PySCF, 3 runs (1 to 3 atoms): 28 to 381 s each on 4 vCPUs (AMD EPYC).", "a repeat of two charges' ωB97M-V single points, for the orbital between them, in PySCF, 3 runs (3 atoms): 34 to 50 s each on 4 vCPUs (AMD EPYC)."]}